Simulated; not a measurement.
{"fragment": "RhCl(PF3)2", "formula": "RhP2ClF6", "covered_by": "Al*, 18 in the cell, or 11.4 a nm²", "face": "Rh(111)", "about": "Part of a network of reactions for the thermal atomic layer deposition of Rh on itself. The slab was cut from the crystal at rev-vdW-DF2's lattice (a = 3.811 Å), and is 6.6 Å thick, with its lowest 50% of atoms held. In rev-vdW-DF2's tests of this slab with Cl, CO and an adatom, a finer k-mesh than the energies' moved an energy of adsorption by up to 0.01 eV (0.6%), a wider cell (where the site was the same) by 0.04 eV (2.1%), and more held layers by 0.06 eV (3.0%), where the percentages are of those energies' mean size. The clean slab has no moment in rev-vdW-DF2, but r²SCAN+rVV10 has a magnetic state that is 3 meV an atom lower, which isn't used.", "method": "Plane-wave PAW DFT in our DFT code. rev-vdW-DF2 made the structures and vibrations, from starts that learned potentials proposed, and r²SCAN+rVV10, optB88-vdW and RPBE are single points on those structures. optB88-vdW is close kin to rev-vdW-DF2, so their agreement shows little. RPBE has no dispersion, so it binds large fragments too weakly, to the slab and to each other. A star marks what is adsorbed. Energies are electronic, with no zero-point energy unless they say so. PET-MAD ran with D3 dispersion. The slab is Rh100, with its lowest 50 atoms held, in a cell of 1.57 nm² by 27.5 Å, with a dipole correction. Its k-mesh is 2×2 shifted for structures and 3×3 for energies, which are extrapolated from a Gaussian smearing of 0.2 eV. Each energy had a search for lower electronic states. rev-vdW-DF2's also tested for a magnet, and the other methods have spin only where it found one. In a bond or a structure the slab's atoms are marked (s) and the layer's (l), and z is from the slab's highest atom under the layer alone. Atoms count as bonded within 1.22 times the sum of their covalent radii plus 0.1 Å, and hollows of different stacking aren't told apart. Wavenumbers are with the slab held still, so by the reduced mass the stretch of a bond to one of its atoms is too low, by up to about half where that atom is much the lighter. The layer is held still too, so the stretch of a heavy atom's bond to one of its light atoms can be several times too low. The layer serves as the surface. Its atoms stay near their places in the lowest arrangement found in which all touch the slab, and none of the slab's moves by over about 1.8 Å. Each energy is taken against that layer alone. Whatever the equation names is added to the whole layer. Whether such a layer would form, or last at a process's temperature, isn't tested here.", "the_layer_alone_in_rev-vdW-DF2": {"copies_by_their_bonds": {"Al to 3 Rh": 18}, "contacts_of_bonding_length_between_copies": {"Al–Al": 33}}, "known_errors": ["Against 9 binding energies of H, O and small molecules on Ru, Rh and Ir, derived from measurements, the mean absolute error was 0.33 eV (29% of the mean size) in rev-vdW-DF2, 0.49 (43%) in r²SCAN+rVV10, 0.33 (29%) in optB88-vdW and 0.29 (25%) in RPBE. In rev-vdW-DF2, all of them were too strong. RPBE's error is mostly that of NH₃ and two alkanes, which it binds too weakly or not at all. In rev-vdW-DF2, 7 differences between them of over 0.2 eV (0.61 on average) were 25% off, and 100% had the right sign. So rev-vdW-DF2 missed our pass mark (0.2 eV and 25%, with differences under 50% off and 85% right in sign). Trends between faces are barely tested. No measured case had a halogen, a precursor or a large ligand, or was on Mo or a compound.", "In all 26 whole reactions that were checked against tabulated enthalpies (of metal halides, carbonyls and RuO₄), all four methods put the way from the gaseous precursor to the film too far uphill, by a mean 1.6 to 1.9 eV a molecule (47% to 57% of the mean size). Their spread doesn't show this error, and how it's shared among the steps is unknown.", "That check is of clean faces. Among spectators only two values were checked, water's binding among O on Ru and CO's barrier to burning among O on Rh (with 0.44 of a layer, against the measured 0.5), and the mean absolute error was 0.18 eV (20% of the mean size) in rev-vdW-DF2, 0.33 (37%) in r²SCAN+rVV10, 0.18 (21%) in optB88-vdW and 0.27 (30%) in RPBE. These are too few for a pass.", "A lower arrangement may exist. A fragment that is no step's reactant has seldom had such a start.", "Of 161 random states and tops on covered faces, a search twice as long from another seed found one lower by over 0.1 eV for 29 (18%), by 1.12 eV at most, and only a higher one for 25. It found one for 1 of the 2 that had none.", "In 14 random cases with no spin in the narrower cells, VASP's r²SCAN+rVV10 gave the saddles' heights over their two ends within 0.008 eV of this program's on average (1.0% of their mean size), and 0.04 eV at worst."], "search": "The learned potential PET-MAD relaxed 112 starts, and then 96 changes to the lowest. The starts brought the free molecule down onto the layer, and as that could bond its centre to the surface, 72 more were docked. Another learned potential relaxed the lowest again, with more starts. DFT relaxed 4 of the proposed structures.", "reaction": "RhCl(PF3)2(g) → RhCl(PF3)2*", "its_energy_eV": {"covered": {"rev-vdW-DF2": -4.5, "r²SCAN+rVV10": -4.83, "optB88-vdW": -4.61, "RPBE": -3.26, "range": "1.57 eV, 37% of their mean size (0.33 eV without RPBE)", "signs": "agree"}}, "in_rev-vdW-DF2": {"bonded": "Rh to 4 Al; Cl to 1 Al", "bonds_to_the_slab_Å": {"Rh1–Al(l)": [2.49, 2.61, 2.65, 3.06], "Cl2–Al(l)": [2.21]}, "own_bonds_Å": {"Rh1–Cl2": 2.76, "Rh1–P4": 2.21, "F3–P4": 1.59, "P4–F5": 1.58, "P4–F6": 1.59, "Rh1–P8": 2.22, "F7–P8": 1.58, "P8–F9": 1.59, "P8–F10": 1.58}, "bader_charge_e": -2.16, "bader_charges_e": {"Rh1": -1.26, "Cl2": -0.77, "F3": -0.82, "P4": 2.36, "F5": -0.79, "F6": -0.81, "F7": -0.8, "P8": 2.35, "F9": -0.83, "F10": -0.79}, "work_function_eV": {"the_layer_alone": 4.57, "with_it": 4.89}, "structure_Å": "Rh1 0.00 0.00 3.68; Cl2 -0.56 2.67 4.07; F3 2.91 -1.21 4.70; P4 1.77 -0.15 5.01; F5 1.56 -0.54 6.52; F6 2.71 1.10 5.26; F7 -2.77 0.07 5.47; P8 -1.59 -0.86 4.97; F9 -2.47 -2.11 4.53; F10 -1.17 -1.44 6.38; Al(l) 0.50 -1.68 1.91; Al(l) -1.95 -0.17 1.89; Al(l) -0.56 2.41 1.88; Al(l) 1.75 0.71 1.88"}, "notes": ["So that value says nothing of the layer's effect, and isn't given."], "doubts": ["Some of these results are doubtful; see the notes after them."], "notes_on_the_results": {"doubts": ["RhCl(PF3)2* moves an atom of the slab or the layer by 1.25 Å, so it doesn't simply lie on the face as that was cut.", "In rev-vdW-DF2 1 of 4 starts of RhCl(PF3)2* didn't stay as they were. The lowest of those became Rh(PF3)2* + Cl*, 0.00 eV above the given state, which may be short-lived.", "On PET-MAD 82 of 112 starts of RhCl(PF3)2* broke up, so it may split as it lands. Its state is only the lowest that stayed whole."]}, "run_times": ["a search for a fragment's layers with the learned potential PET-MAD (131 atoms): 1,475 s on 16 vCPUs (Intel Xeon).", "anneals by molecular dynamics, and relaxations with a learned potential, and not DFT (118 atoms): 59 s on one shared H100.", "relaxations with a learned potential, and not DFT, 2 runs (118 to 128 atoms): 1 to 27 s each on one shared H100.", "rev-vdW-DF2 relaxation of a slab in our DFT code, 9 runs (118 to 128 atoms): 87 to 766 s each on 16 vCPUs (AMD EPYC, Intel Xeon).", "rev-vdW-DF2 single point on a slab in our DFT code, with a search for lower electronic states, 6 runs (118 to 128 atoms): 48 to 2,865 s each on 16 vCPUs (AMD EPYC, Intel Xeon).", "a search for a fragment's poses with the learned potential PET-MAD (128 atoms): 2,918 s on 16 vCPUs (AMD EPYC).", "r²SCAN+rVV10 single point on a slab in our DFT code, with a search for lower electronic states, 3 runs (118 to 128 atoms): 560 to 685 s each on 16 vCPUs (Intel Xeon).", "optB88-vdW single point on a slab in our DFT code, with a search for lower electronic states, 3 runs (118 to 128 atoms): 115 to 178 s each on 16 vCPUs (AMD EPYC, Intel Xeon).", "RPBE single point on a slab in our DFT code, with a search for lower electronic states, 3 runs (118 to 128 atoms): 107 to 132 s each on 16 vCPUs (AMD EPYC, Intel Xeon).", "rev-vdW-DF2 force constants of an adsorbate by finite differences in our DFT code, 2 runs (128 atoms): 1,037 to 1,406 s each on 16 vCPUs (AMD EPYC, Intel Xeon)."]}